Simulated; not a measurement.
{"formula": "YNb3Fe8", "space_group": "P3m1", "property": "electric field gradients and quadrupole couplings", "method": {"name": "r²SCAN", "program": "dft", "known_error": "In our tests on 74 crystals, none a known magnet or with a U, 83 quadrupole couplings lay typically 10% from the measured ones, but small ones can be far off, and in four salts with nearly degenerate d orbitals Fe's Mössbauer splittings were mostly 1.6 to 3 times too large."}, "notes": ["The gradients are for atoms at rest. Vzz is the tensor's principal value of largest size. A coupling is the size of eQVzz/h, for the isotope's tabulated quadrupole moment Q (Stone, IAEA, INDC(NDS)-0833, 2021). A site's number counts its element's sites in the structure's order.", "The gradients are those of the magnetic state, whose order, uneven filling of the orbitals or slight distortion can give a site a gradient or an asymmetry that the structure's symmetry forbids. Where it makes a site's atoms differ, the largest is given. An NQR line leaves out the hyperfine field of that order, which would split it.", "The remaining notes are on the crystal's structure and ground state.", "r²SCAN puts the magnetic metals Cr, Fe and Co too low in energy beside many of their compounds, so one that has been made can seem unstable, most of all where that element is among its competing phases.", "A non-collinear magnetic order, of which none was calculated, may be lower.", "r²SCAN can give a metal moments that are too large, or that the real one lacks, and can choose the wrong order."], "caution": "Some of these results are doubtful; see the notes after them.", "values": {"sites": {"Y": {"Vzz_1e21_V_per_m2": 0.31, "asymmetry": 0.0}, "Nb1": {"Vzz_1e21_V_per_m2": 2.42, "asymmetry": 0.0, "Vzz_axis": "along c", "isotope": "93Nb", "quadrupole_coupling_size_MHz": 18.7, "highest_NQR_line_MHz": 3.12}, "Nb2": {"Vzz_1e21_V_per_m2": 1.35, "asymmetry": 0.0, "Vzz_axis": "along c (towards a neighbouring Nb)", "isotope": "93Nb", "quadrupole_coupling_size_MHz": 10.5, "highest_NQR_line_MHz": 1.74}, "Nb3": {"Vzz_1e21_V_per_m2": -0.4, "asymmetry": 0.0, "Vzz_axis": "along c (towards a neighbouring Nb)", "isotope": "93Nb", "quadrupole_coupling_size_MHz": 3.08, "highest_NQR_line_MHz": 0.513}, "Fe1": {"Vzz_1e21_V_per_m2": -5.92, "asymmetry": 0.0}, "Fe2": {"Vzz_1e21_V_per_m2": -7.24, "asymmetry": 0.0}, "Fe3": {"Vzz_1e21_V_per_m2": -5.28, "asymmetry": 0.49}, "Fe4": {"Vzz_1e21_V_per_m2": -4.59, "asymmetry": 0.07}}}, "structure": {"cell": {"a": 4.965, "c": 8.125}, "sites": [["Y", "1a", 0, 0, 0], ["Nb", "1a", 0, 0, 0.3895], ["Nb", "1b", "1/3", "2/3", 0.4935], ["Nb", "1b", "1/3", "2/3", 0.8638], ["Fe", "1c", "2/3", "1/3", 0.4359], ["Fe", "1c", "2/3", "1/3", 0.9364], ["Fe", "3d", 0.4988, 0.5012, 0.1924], ["Fe", "3d", 0.8342, 0.1658, 0.6811]], "relaxed_in": "r²SCAN", "starting_structure": "a calculated one from the Alexandria database"}, "ground_state": {"method": "r²SCAN", "program": "dft", "energy_above_hull_meV_per_atom": 49, "magnetic_order": "ferrimagnetic"}, "notes_on_the_results": {"notes": ["By Löwdin's projections, Nb1's d orbitals hold 4.41 electrons, and dxy + dx²−y² − (dxz + dyz)/2 − dz² is +0.10, with z along the axis of Vzz; Nb2's d orbitals hold 4.43 electrons, and dxy + dx²−y² − (dxz + dyz)/2 − dz² is +0.07, with z along the axis of Vzz; Nb3's d orbitals hold 4.37 electrons, and dxy + dx²−y² − (dxz + dyz)/2 − dz² is +0.01, with z along the axis of Vzz. These counts move charge from anions to cations, so they compare only between sites with like neighbours, and to about 0.03 electron. A positive imbalance makes Vzz more positive, but uneven p orbitals, which aren't counted, often outweigh it.", "At Y, Fe1, Fe2, Fe3 and Fe4, a coarser mesh of k-points may change the gradient by up to a quarter, or by 0.04 × 10²¹ V/m² where it is small."]}, "run_times": {"this_property": ["r²SCAN single point with electric field gradients, 2 runs (12 atoms, spin-polarised): 47 s (600 k-points) and 68 s (1,352 k-points) on 16 vCPUs (AMD EPYC).", "r²SCAN single point (12 atoms, 600 k-points, spin-polarised): 2.3 min on 16 vCPUs (Intel Xeon).", "Together these used 67 vCPU-minutes."]}}